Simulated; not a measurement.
{"series": "Guests put into the same voids of amorphous Ti₄₂Si₈N₅₀, in which only the guest changes", "guest": "Pt", "host": "amorphous Ti₄₂Si₈N₅₀", "what": "One extra Pt atom, put in turn into each cell's roomiest void and the roomiest that lies 4.5 Å or more from that, and the lowest way that was found out of the place in which it comes to rest. That can be the site of a host atom, which it has pushed away. These are single hops, often uphill or with neighbours moving too, and not a path across the film.", "method": "Plane-wave PAW DFT in our DFT code, in neutral cells at the host's own lattice, with a Gaussian smearing of 0.1 eV and no vibrational terms. r²SCAN relaxed the atoms to about 0.025 eV/Å, and ran climbing-image elastic bands to 0.06, at the one k-point (¼, ¼, ¼) and without the program's default test that a top has only one unstable direction. Its energies are single points with a search for lower electronic states, on a shifted 2×2×2 mesh, with a smooth cutoff centred on 570 eV, and are extrapolated to no smearing. PBEsol and RPBE have the same structures, scaled to the host's volume in that functional, with no relaxation or search of their own, so a very low barrier can come out negative. They start from r²SCAN's state, or for a foreign guest from V to Ni afresh, with a moment on it.", "search": "The learned potential PET-MAD-S 1.6 let the guest fall, up to six times, to any lower state that it found within 2 Å or behind a barrier under 0.3 eV. It then pulled it in up to 16 directions until it rested in a well 2 Å or more away, and relaxed up to six of those paths. r²SCAN ran up to four of the lowest. From r²SCAN's start, another learned potential then made bands to up to 32 points around the guest, and r²SCAN ran up to three of the lowest. Where r²SCAN met a lower start, both searches proposed again from there, for up to six rounds in all. r²SCAN's lowest band from the last start that moves the guest 1.8 Å or more is given, with any that ends in a well preferred. In 1 of the voids a like guest's result pointed to a much lower path or site, so its path, or its whole structure with this guest in its place, was tried too, with more rounds from any lower start. ", "definitions": "The solution energy is the cell's with the guest, less the host's and that of an atom of the guest's element. Where the host relaxed to a lower state once the guest was taken out, that state is the reference (host_settled_by_eV). The barrier is the path's top over its start, and the top over the element is the sum of those two. Any settling of the glass along the path counts in its top and end. An element's reference is its crystal, relaxed in each functional: face-centred cubic Pt. A rate is (kT/h) exp(−barrier/kT), with that prefactor assumed, for a guest that is already at the start. It ignores the hop back, and so is no rate of diffusion. Neighbours lie within 0.45 Å of the sum of the two covalent radii. Charges and volumes are Bader's, and are null where the program warned of unstable basins at or beside the guest, and for Be, whose charges proved erratic. Moments are Hirshfeld's, and in a host that is otherwise no magnet a small one on the cell alone may be an artefact. atoms_near lists those within 3.6 Å of the guest, by their x, y and z from it in Å. band is at the one k-point, and gives each image's distance of the guest from its start in Å, and its energy in eV. Of the other bands, an unfinished one was usually stopped as too high, so its top is no saddle, and one to no well ends under 0.05 eV below its top. band's_warnings are the program's own codes. estimated_change_at_a_relaxed_volume_eV comes from the pressures and the bulk modulus, and isn't included in any value.", "lab_check": "This missed its check. It rests on three loose measurements of Cu's activation energy, with a mark of 25% on average. The last probably includes the energy of solution, and our mean top over the element is 58% under it. We found no value that we could use for amorphous Ta–N, Ta–Si–N, Ti–Si–N, W–N or a carbide. In 32 scored cases in metallic glasses the same barrier was on average 53% off, and too low in all. So these single hops' barriers and rates shouldn't be taken for those of long-range diffusion. No solution energy was checked.", "known_errors": "Sites differ, so in nitrides and carbides a case's mean solution energy has a standard error of about 0.24 eV (34% of its typical size), and its mean barrier one of 0.23 eV (18%). In other hosts those are 0.16 eV (26%) and 0.18 eV (16%). A missed path leaves a barrier too high, and a missed site leaves a solution energy too high and usually its barrier too low. A settling of the glass that no run exposed counts as binding, and leaves a solution energy too low. The later rounds of the search lowered the first round's top by over 0.1 eV in 161 of 791 voids. In 5% of hops the motion across the top is chiefly the host's, so the barrier of the guest's own step may differ. In 15 cases, a search twice as hard from another seed moved 90 solution energies by a mean of 0.24 eV (31% of their mean size): 22 down and 14 up by over 0.1 eV, and at worst by 2.0. It moved 88 barriers by a mean of 0.29 eV (22% of their mean size): 22 down and 24 up by over 0.1 eV, and at worst by 2.5. It moved those 15 cases' mean barriers by a mean of 0.16 eV (12% of their mean size). Going from the one k-point to the mesh moved 1309 barriers of voids and vacancies by a mean of 0.05 eV (5% of their mean size), and a 3×3×3 mesh then moved 16 voids' barriers by a mean of 0.02 eV (1% of their mean size). VASP's r²SCAN, on the same structures, differed from 23 barriers by a mean of 0.005 eV (0.5% of their mean size). The test of a top's order left 13 voids' barriers unchanged, 12 of them in metallic glasses. Three more, in trial cells of nitrides, gave no comparison, as the repeat found a lower start. No larger cell was tried.", "the_host": {"cells": "3 periodic cells with no surface, chosen from four or five for a low energy and no strong Bragg peak, though so small a cell can be partly ordered or demixed. Learned potentials quenched them from the melt (NEP89, under 1 GPa, at about 100 and 400 K/ps; PET-MAD-S 1.6 at about 200 K/ps), with springs to keep hot anions from pairing. The learned PET-MAD-S 1.6 annealed each briefly and kept whichever of 560 or more local disturbances, swaps of unlike atoms among them, lowered it, and r²SCAN relaxed it to about zero stress. Such a glass can still settle further, and a deposited film can be more porous, less pure or crystalline.", "atoms_in_a_cell": {"N": 60, "Si": 10, "Ti": 50}, "in_r²SCAN_without_spin": {"density_g_cm3": 4.37, "one_cell's_rough_bulk_modulus_GPa": 180, "states_at_the_Fermi_level_per_eV_and_atom": 0.34, "mean_Bader_charges_e": {"N": -1.82, "Si": 1.97, "Ti": 1.79}}}, "over_the_voids": {"solution_energy_eV": {"count": 6, "r²SCAN's_range": [0.84], "r²SCAN's_standard_error": 0.44, "methods'_agreement_beyond_0.05_eV": {"on_each_member's_sign": {"agree": 5, "disagree": 1}, "on_each_pair's_order": {"agree": 15, "disagree": 0}}}, "barrier_eV": {"count": 6, "r²SCAN's_range": [1.16], "r²SCAN's_standard_error": 0.26, "methods'_agreement_beyond_0.05_eV": {"on_each_member's_sign": {"agree": 6, "disagree": 0}, "on_each_pair's_order": {"agree": 11, "disagree": 2, "too_close_to_tell": 2}}}, "top_over_the_element_eV": {"count": 6, "r²SCAN's_range": [-0.46, 2.2], "r²SCAN's_standard_error": 0.43, "methods'_agreement_beyond_0.05_eV": {"on_each_member's_sign": {"agree": 5, "disagree": 0, "too_close_to_tell": 1}, "on_each_pair's_order": {"agree": 15, "disagree": 0}}}}, "voids": [{"cell": 1, "took_the_site_of_a_host_atom": "N", "solution_energy_eV": {"r²SCAN": 0.84, "PBEsol": 1.0, "RPBE": 1.05}, "barrier_eV": {"r²SCAN": 1.36, "PBEsol": 1.07, "RPBE": 1.34}, "top_over_the_element_eV": {"r²SCAN": 2.2, "PBEsol": 2.07, "RPBE": 2.39}, "end_over_start_eV": {"r²SCAN": 0.5, "PBEsol": 0.37, "RPBE": 0.53}, "log10_of_the_hop's_rate_per_s": {"100 °C": {"r²SCAN": -5.5, "PBEsol": -1.6, "RPBE": -5.2, "spread": 3.9}, "400 °C": {"r²SCAN": 3.0, "PBEsol": 5.1, "RPBE": 3.1, "spread": 2.1}}, "in_r²SCAN": {"start's_distance_from_the_void_Å": 1.9, "at_the_start": {"neighbours": {"N": {"count": 1, "shortest_Å": 2.3, "mean_Å": 2.3}, "Ti": {"count": 4, "shortest_Å": 2.42, "mean_Å": 2.65}}, "charge_e": -0.96, "volume_Å³": 27.4, "moment_μB": 0.0, "cell's_moment_μB": 0.1}, "host_atoms_displaced_over_1_Å_at_the_start": {"N": 1}, "rise_in_the_cell's_pressure_on_insertion_GPa": 2.25, "estimated_change_at_a_relaxed_volume_eV": {"solution_energy": -0.12, "barrier": 0.06}, "at_the_top": {"neighbours": {"N": {"count": 1, "shortest_Å": 2.17, "mean_Å": 2.17}, "Ti": {"count": 6, "shortest_Å": 2.36, "mean_Å": 2.75}}, "charge_e": -1.0, "volume_Å³": 25.9, "moment_μB": 0.0, "cell's_moment_μB": 0.5}, "moving_most_across_the_top": "Ti, 3.0 Å from the guest", "at_the_end": {"neighbours": {"N": {"count": 1, "shortest_Å": 2.17, "mean_Å": 2.17}, "Ti": {"count": 6, "shortest_Å": 2.37, "mean_Å": 2.8}}, "charge_e": -0.94, "volume_Å³": 25.8, "moment_μB": 0.0, "cell's_moment_μB": 0.4}, "jump_Å": 2.31, "neighbours_left_behind": 2, "other_atoms_that_moved_over_1_Å": ["Ti 1.6"], "band": [[0.0, 0.0], [0.0, 0.08], [0.5, 0.34], [1.3, 0.98], [1.9, 1.07], [2.1, 1.08], [2.2, 1.38], [2.2, 0.66], [2.3, 0.48]], "other_bands'_tops_eV": ["2.43 (unfinished)"], "moved_with_spin": false, "rise_in_the_cell's_pressure_from_start_to_top_GPa": -0.72}}, {"cell": 1, "barrier_eV": {"r²SCAN": 1.55, "PBEsol": 1.16, "RPBE": 1.38}, "end_over_start_eV": {"r²SCAN": 1.1, "PBEsol": 0.58, "RPBE": 1.0}, "log10_of_the_hop's_rate_per_s": {"100 °C": {"r²SCAN": -8.1, "PBEsol": -2.7, "RPBE": -5.8, "spread": 5.4}, "400 °C": {"r²SCAN": 1.5, "PBEsol": 4.5, "RPBE": 2.8, "spread": 3.0}}, "in_r²SCAN": {"start's_distance_from_the_void_Å": 0.9, "at_the_start": {"neighbours": {"Si": {"count": 1, "shortest_Å": 2.3, "mean_Å": 2.3}, "Ti": {"count": 4, "shortest_Å": 2.53, "mean_Å": 2.87}}, "charge_e": -1.19, "volume_Å³": 25.8, "moment_μB": 0.0, "cell's_moment_μB": 0.3}, "host_atoms_displaced_over_1_Å_at_the_start": {"N": 1, "Ti": 2}, "rise_in_the_cell's_pressure_on_insertion_GPa": 0.82, "estimated_change_at_a_relaxed_volume_eV": {"solution_energy": -0.02, "barrier": 0.0}, "at_the_top": {"neighbours": {"N": {"count": 1, "shortest_Å": 2.24, "mean_Å": 2.24}, "Si": {"count": 2, "shortest_Å": 2.28, "mean_Å": 2.51}, "Ti": {"count": 3, "shortest_Å": 2.51, "mean_Å": 2.92}}, "charge_e": -1.09, "volume_Å³": 28.9, "moment_μB": 0.0, "cell's_moment_μB": 0.3}, "moving_most_across_the_top": "N, 3.0 Å from the guest", "at_the_end": {"neighbours": {"N": {"count": 1, "shortest_Å": 2.21, "mean_Å": 2.21}, "Si": {"count": 1, "shortest_Å": 2.29, "mean_Å": 2.29}, "Ti": {"count": 4, "shortest_Å": 2.55, "mean_Å": 2.76}}, "charge_e": -1.34, "volume_Å³": 29.1, "moment_μB": 0.0, "cell's_moment_μB": 0.7}, "jump_Å": 2.29, "neighbours_left_behind": 2, "other_atoms_that_moved_over_1_Å": ["Ti 2.4", "N 2.2"], "band": [[0.0, 0.0], [0.4, 0.09], [0.8, 0.47], [1.1, 1.02], [1.2, 0.82], [1.1, 0.87], [1.3, 1.06], [1.8, 1.18], [1.9, 1.46], [2.0, 1.2], [2.3, 0.94]], "other_bands'_tops_eV": ["3.68 (unfinished)", "4.24 (unfinished)", "4.55 (unfinished)"], "proposed_paths_that_gave_no_band": 1, "moved_with_spin": false, "rise_in_the_cell's_pressure_from_start_to_top_GPa": -0.01}}, {"cell": 2, "solution_energy_eV": {"r²SCAN": -1.62, "PBEsol": -1.79, "RPBE": -1.16}, "barrier_eV": {"r²SCAN": 1.16, "PBEsol": 1.09, "RPBE": 0.94}, "top_over_the_element_eV": {"r²SCAN": -0.46, "PBEsol": -0.71, "RPBE": -0.22}, "end_over_start_eV": {"r²SCAN": 0.74, "PBEsol": 0.56, "RPBE": 0.61}, "log10_of_the_hop's_rate_per_s": {"100 °C": {"r²SCAN": -2.8, "PBEsol": -1.8, "RPBE": 0.2, "spread": 3.0}, "400 °C": {"r²SCAN": 4.4, "PBEsol": 5.0, "RPBE": 6.1, "spread": 1.7}}, "in_r²SCAN": {"start's_distance_from_the_void_Å": 1.3, "at_the_start": {"neighbours": {"N": {"count": 1, "shortest_Å": 2.17, "mean_Å": 2.17}, "Si": {"count": 2, "shortest_Å": 2.34, "mean_Å": 2.41}, "Ti": {"count": 5, "shortest_Å": 2.78, "mean_Å": 2.89}}, "charge_e": -1.27, "volume_Å³": 24.3, "moment_μB": 0.0}, "host_atoms_displaced_over_1_Å_at_the_start": {"N": 2, "Ti": 1}, "rise_in_the_cell's_pressure_on_insertion_GPa": -0.26, "estimated_change_at_a_relaxed_volume_eV": {"solution_energy": 0.0, "barrier": 0.0}, "at_the_top": {"neighbours": {"Si": {"count": 2, "shortest_Å": 2.3, "mean_Å": 2.34}, "Ti": {"count": 3, "shortest_Å": 2.66, "mean_Å": 2.88}}, "charge_e": -1.45, "volume_Å³": 27.7, "moment_μB": 0.0, "cell's_moment_μB": 0.6}, "moving_most_across_the_top": "the guest", "at_the_end": {"neighbours": {"N": {"count": 1, "shortest_Å": 2.35, "mean_Å": 2.35}, "Si": {"count": 3, "shortest_Å": 2.31, "mean_Å": 2.34}, "Ti": {"count": 3, "shortest_Å": 3.05, "mean_Å": 3.1}}, "charge_e": -1.51, "volume_Å³": 29.2, "moment_μB": 0.0}, "jump_Å": 2.49, "neighbours_left_behind": 5, "other_atoms_that_moved_over_1_Å": ["Si 1.8", "Si 1.6"], "band": [[0.0, 0.0], [0.1, 0.71], [0.1, 0.49], [0.1, 0.21], [0.1, 0.46], [0.3, 0.58], [0.9, 0.89], [1.4, 1.21], [1.6, 1.16], [1.9, 1.08], [2.5, 0.7]], "other_bands'_tops_eV": ["1.64", "1.48 (to no well)", "3.78 (unfinished)", "1.48 (unfinished)"], "moved_with_spin": false, "rise_in_the_cell's_pressure_from_start_to_top_GPa": 0.33}}, {"cell": 2, "doubts": ["Some of these results are doubtful; see the notes after them."], "solution_energy_eV": {"PBEsol": -1.94, "RPBE": -1.82}, "barrier_eV": {"r²SCAN": 2.41, "PBEsol": 1.96, "RPBE": 2.04}, "top_over_the_element_eV": {"PBEsol": 0.02, "RPBE": 0.21}, "end_over_start_eV": {"r²SCAN": 1.42, "PBEsol": 1.16, "RPBE": 1.12}, "log10_of_the_hop's_rate_per_s": {"100 °C": {"r²SCAN": -19.7, "PBEsol": -13.5, "RPBE": -14.6, "spread": 6.2}, "400 °C": {"r²SCAN": -4.9, "PBEsol": -1.5, "RPBE": -2.1, "spread": 3.4}}, "host_settled_by_eV": {"r²SCAN": 1.54}, "in_r²SCAN": {"start's_distance_from_the_void_Å": 5.3, "at_the_start": {"neighbours": {"N": {"count": 1, "shortest_Å": 2.18, "mean_Å": 2.18}, "Si": {"count": 3, "shortest_Å": 2.23, "mean_Å": 2.36}, "Ti": {"count": 2, "shortest_Å": 2.65, "mean_Å": 2.79}}, "charge_e": -1.61, "volume_Å³": 28.4, "moment_μB": 0.0, "cell's_moment_μB": 0.7}, "host_atoms_displaced_over_1_Å_at_the_start": {"N": 4, "Si": 3, "Ti": 2}, "rise_in_the_cell's_pressure_on_insertion_GPa": 1.21, "estimated_change_at_a_relaxed_volume_eV": {"solution_energy": 0.07, "barrier": 0.01}, "at_the_top": {"neighbours": {"N": {"count": 1, "shortest_Å": 2.45, "mean_Å": 2.45}, "Si": {"count": 6, "shortest_Å": 2.28, "mean_Å": 2.63}, "Ti": {"count": 1, "shortest_Å": 2.9, "mean_Å": 2.9}}, "charge_e": -0.95, "volume_Å³": 22.5, "moment_μB": 0.0, "cell's_moment_μB": 0.7, "atoms_near": "Si 0.75 -1.32 -1.71; Si -0.67 -2.32 -0.03; N -0.15 -0.15 2.44; N -2.32 0.77 0.60; Si -0.64 0.31 -2.50; N 0.01 2.68 -0.20; Si -1.66 2.26 0.11; Si 1.65 2.28 0.24; Si 1.19 0.97 2.40; Ti -1.97 -0.96 1.89; N 0.19 -2.94 1.37; N 0.23 1.83 -2.92"}, "moving_most_across_the_top": "the guest", "at_the_end": {"neighbours": {"N": {"count": 2, "shortest_Å": 2.2, "mean_Å": 2.34}, "Si": {"count": 3, "shortest_Å": 2.25, "mean_Å": 2.37}, "Ti": {"count": 4, "shortest_Å": 2.76, "mean_Å": 2.9}}, "charge_e": -1.39, "volume_Å³": 23.7, "moment_μB": 0.0, "cell's_moment_μB": 0.3}, "jump_Å": 4.11, "neighbours_left_behind": 5, "other_atoms_that_moved_over_1_Å": [], "band": [[0.0, 0.0], [0.0, 0.08], [0.2, 0.21], [0.7, 1.03], [2.3, 2.48], [3.1, 2.26], [3.7, 1.82], [3.7, 1.81], [3.8, 1.84], [4.0, 1.61], [4.1, 1.49]], "other_bands'_tops_eV": ["2.62", "3.20 (unfinished)"], "proposed_paths_that_gave_no_band": 1, "moved_with_spin": false, "rise_in_the_cell's_pressure_from_start_to_top_GPa": 0.26}, "notes_on_the_results": {"doubts": ["The host settled by 1.5 eV around this guest, so its cell is no longer quite the one that other guests met."]}}, {"cell": 3, "solution_energy_eV": {"PBEsol": -0.44, "RPBE": -0.28}, "barrier_eV": {"PBEsol": 2.21, "RPBE": 2.39}, "top_over_the_element_eV": {"PBEsol": 1.77}, "end_over_start_eV": {"PBEsol": 1.19, "RPBE": 1.34}, "log10_of_the_hop's_rate_per_s": {"100 °C": {"r²SCAN": -24.5, "PBEsol": -16.9, "RPBE": -19.3, "spread": 7.6}, "400 °C": {"r²SCAN": -7.6, "PBEsol": -3.4, "RPBE": -4.7, "spread": 4.2}}, "in_r²SCAN": {"start's_distance_from_the_void_Å": 1.5, "at_the_start": {"neighbours": {"N": {"count": 1, "shortest_Å": 2.42, "mean_Å": 2.42}, "Ti": {"count": 7, "shortest_Å": 2.54, "mean_Å": 2.79}}, "charge_e": -1.35, "volume_Å³": 26.1, "moment_μB": 0.0, "atoms_near": "N -1.10 -0.62 2.07; Ti 1.04 2.12 0.94; Ti -0.85 -1.02 -2.20; Ti 2.36 0.32 -1.03; Ti -1.20 -2.28 1.09; N -1.05 -2.58 -0.86; Ti 0.95 -2.73 -0.59; Ti -0.17 2.07 -2.12; N 1.59 0.24 2.62; Ti 2.24 -1.39 1.64; N -0.96 2.32 1.94; N 0.99 -1.76 -2.48; N 0.61 -2.71 1.63; Si -1.26 0.90 2.84; N 1.83 1.74 -2.38; N 3.01 1.76 0.30; N 2.85 -2.01 -0.33"}, "host_atoms_displaced_over_1_Å_at_the_start": {"N": 1}, "rise_in_the_cell's_pressure_on_insertion_GPa": 0.84, "estimated_change_at_a_relaxed_volume_eV": {"solution_energy": -0.02, "barrier": -0.1}, "at_the_top": {"neighbours": {"N": {"count": 1, "shortest_Å": 2.15, "mean_Å": 2.15}, "Ti": {"count": 5, "shortest_Å": 2.3, "mean_Å": 2.69}}, "charge_e": -1.12, "volume_Å³": 29.1, "moment_μB": 0.0, "cell's_moment_μB": 1.3, "atoms_near": "N -0.34 2.12 -0.18; Ti 0.52 -2.19 -0.50; Ti 1.67 1.76 -0.43; N -1.81 -1.65 -0.71; Ti -1.77 -0.07 -1.98; Ti -2.43 -0.89 1.08; N -2.33 0.96 1.63; Ti -2.23 2.36 0.17; N 2.37 -2.48 -0.78; N 0.41 -3.39 0.96; Ti 2.93 -0.44 -1.96"}, "moving_most_across_the_top": "the guest", "at_the_end": {"neighbours": {"N": {"count": 1, "shortest_Å": 2.1, "mean_Å": 2.1}, "Ti": {"count": 8, "shortest_Å": 2.39, "mean_Å": 2.76}}, "charge_e": -1.6, "volume_Å³": 26.8, "moment_μB": 0.0, "cell's_moment_μB": 1.4}, "jump_Å": 3.36, "neighbours_left_behind": 6, "other_atoms_that_moved_over_1_Å": ["N 3.0", "Ti 1.4", "Si 1.1", "N 1.1"], "band": [[0.0, 0.0], [0.0, 0.89], [0.0, 1.59], [0.1, 1.55], [0.1, 1.58], [0.1, 1.36], [0.2, 1.46], [0.3, 1.34], [0.9, 1.23], [2.2, 2.68], [3.4, 1.57]], "other_bands'_tops_eV": ["3.83", "3.86", "3.89 (to no well)"], "proposed_paths_that_gave_no_band": 2, "moved_with_spin": false, "rise_in_the_cell's_pressure_from_start_to_top_GPa": 1.35}}, {"cell": 3, "solution_energy_eV": {"r²SCAN": -0.33, "PBEsol": -0.2, "RPBE": -0.12}, "barrier_eV": {"PBEsol": 1.37, "RPBE": 1.22}, "top_over_the_element_eV": {"PBEsol": 1.18, "RPBE": 1.09}, "end_over_start_eV": {"PBEsol": 0.4, "RPBE": 0.35}, "log10_of_the_hop's_rate_per_s": {"100 °C": {"r²SCAN": -7.5, "PBEsol": -5.7, "RPBE": -3.5, "spread": 4.0}, "400 °C": {"r²SCAN": 1.9, "PBEsol": 2.9, "RPBE": 4.0, "spread": 2.1}}, "in_r²SCAN": {"start's_distance_from_the_void_Å": 0.4, "at_the_start": {"neighbours": {"Si": {"count": 1, "shortest_Å": 2.38, "mean_Å": 2.38}, "Ti": {"count": 6, "shortest_Å": 2.59, "mean_Å": 2.8}}, "charge_e": -1.43, "volume_Å³": 25.1, "moment_μB": 0.0, "cell's_moment_μB": 0.7}, "host_atoms_displaced_over_1_Å_at_the_start": {"N": 1}, "rise_in_the_cell's_pressure_on_insertion_GPa": 1.83, "estimated_change_at_a_relaxed_volume_eV": {"solution_energy": -0.09, "barrier": -0.17}, "at_the_top": {"neighbours": {"N": {"count": 1, "shortest_Å": 2.16, "mean_Å": 2.16}, "Si": {"count": 1, "shortest_Å": 2.15, "mean_Å": 2.15}, "Ti": {"count": 5, "shortest_Å": 2.45, "mean_Å": 2.8}}, "charge_e": -1.65, "volume_Å³": 29.3, "moment_μB": 0.0}, "moving_most_across_the_top": "the guest", "at_the_end": {"neighbours": {"N": {"count": 2, "shortest_Å": 2.2, "mean_Å": 2.34}, "Si": {"count": 2, "shortest_Å": 2.22, "mean_Å": 2.23}, "Ti": {"count": 4, "shortest_Å": 2.55, "mean_Å": 2.82}}, "charge_e": -1.85, "volume_Å³": 27.0, "moment_μB": 0.0, "cell's_moment_μB": 0.5}, "jump_Å": 2.95, "neighbours_left_behind": 5, "other_atoms_that_moved_over_1_Å": [], "band": [[0.0, 0.0], [0.4, 0.14], [0.7, 0.41], [1.1, 0.86], [1.5, 1.18], [1.7, 1.32], [1.9, 1.47], [2.2, 1.11], [2.5, 0.76], [2.8, 0.57], [3.0, 0.51]], "other_bands'_tops_eV": ["1.47", "1.90 (unfinished)", "2.17 (unfinished)", "2.32 (unfinished)"], "moved_with_spin": false, "rise_in_the_cell's_pressure_from_start_to_top_GPa": 1.39}}], "run_times": ["a search for paths on the learned potential PET-MAD-S 1.6 (121 atoms): 5,306 s on 16 vCPUs (AMD EPYC).", "r²SCAN relaxations and elastic bands in our DFT code, for a guest in a void, 15 runs (121 atoms): 14 to 122 s each on one H100.", "searches for saddles and their ends with a learned potential, and not DFT, 7 runs (121 atoms): 29 to 156 s each on one shared H100.", "searches for lower electronic states, and single points in r²SCAN, PBEsol and RPBE, in our DFT code, 7 runs (120 to 121 atoms): 46 to 201 s each on one H100.", "a search for paths on the learned potential PET-MAD-S 1.6 (121 atoms): 1,847 s on 4 vCPUs (AMD EPYC).", "r²SCAN relaxation of an element's crystal in our DFT code (1 atoms): 10 s on 8 vCPUs (AMD EPYC).", "PBEsol relaxation of an element's crystal in our DFT code (1 atoms): 7 s on 8 vCPUs (AMD EPYC).", "RPBE relaxation of an element's crystal in our DFT code (1 atoms): 7 s on 8 vCPUs (AMD EPYC).", "searches for lower electronic states, and single points in r²SCAN, PBEsol and RPBE, in our DFT code, 3 runs (120 atoms): 1,192 to 1,653 s each on 16 vCPUs (AMD EPYC, Intel Xeon)."]}